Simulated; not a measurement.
{"formula": "FrRuCl6", "space_group": "R-3m", "property": "electric field gradients and quadrupole couplings", "method": {"name": "r²SCAN+rVV10", "program": "dft", "known_error": "In our tests on 74 crystals, none a known magnet or with a U, 83 quadrupole couplings lay typically 10% from the measured ones, but small ones can be far off, and in four salts with nearly degenerate d orbitals Fe's Mössbauer splittings were mostly 1.6 to 3 times too large."}, "notes": ["The gradients are for atoms at rest. Vzz is the tensor's principal value of largest size. A coupling is the size of eQVzz/h, for the isotope's tabulated quadrupole moment Q (Stone, IAEA, INDC(NDS)-0833, 2021).", "We haven't compared a gradient at Fr with measurement, so the known error doesn't cover it.", "The gradients are those of the magnetic state, whose order, uneven filling of the orbitals or slight distortion can give a site a gradient or an asymmetry that the structure's symmetry forbids. Where it makes a site's atoms differ, the largest is given. An NQR line leaves out the hyperfine field of that order, which would split it.", "The values leave out spin–orbit coupling.", "The remaining notes are on the crystal's structure and ground state.", "Nearly all the compounds of Fr from which the hull is built are copies of like elements' compounds, so a missing competing phase is likelier than usual.", "Without a U, the gap in r²SCAN+rVV10 of a compound with moments on an open d shell can be several times too narrow.", "The magnetic orders were compared without spin–orbit coupling, which is strong on Ru, and can change which is lowest.", "r²SCAN+rVV10 can choose the wrong magnetic order, or give one to a crystal that really has none."], "caution": "The crystal's structure or ground state is in some doubt; see the notes after the results.", "structure": {"cell": {"a": 6.75, "c": 18.136}, "sites": [["Fr", "3a", 0, 0, 0], ["Ru", "3b", 0, 0, 0.5], ["Cl", "18h", 0.1613, 0.8387, 0.4272]], "relaxed_in": "r²SCAN+rVV10", "starting_structure": "a guess, made by putting other elements into another crystal's structure, with its cell estimated from like compounds, by learned potentials and a fit to DFT's volumes"}, "values": {"sites": {"Fr": {"Vzz_1e21_V_per_m2": 8.28, "asymmetry": 0.03}, "Ru": {"Vzz_1e21_V_per_m2": -0.32, "asymmetry": 0.3, "isotope": "101Ru", "quadrupole_coupling_size_MHz": 3.52, "highest_NQR_line_MHz": 1.04}, "Cl": {"Vzz_1e21_V_per_m2": 18.7, "asymmetry": 0.02, "Vzz_axis": "towards a neighbouring Ru", "isotope": "35Cl", "quadrupole_coupling_size_MHz": 36.9, "highest_NQR_line_MHz": 18.5}}}, "ground_state": {"method": "r²SCAN+rVV10", "program": "dft", "energy_above_hull_meV_per_atom": 8, "magnetic_order": "antiferromagnetic"}, "notes_on_the_results": {"notes": ["Among the atoms of Cl, Vzz lies along 3 different directions.", "By Löwdin's projections, Cl's p orbital along the axis of Vzz holds 1.58 electrons, and the two across it 1.88 each on average. These counts move charge from anions to cations, so they compare only between sites with like neighbours, and to about 0.03 electron. In our tests such counts followed large changes of a gradient, but not always those of about 10%.", "The remaining notes are on the crystal's structure and ground state.", "A non-collinear magnetic order, of which none was calculated, is likely to be lower."]}, "run_times": {"this_property": ["r²SCAN+rVV10 single point with electric field gradients (16 atoms, 100 k-points, spin-polarised): 39 s on 16 vCPUs (Intel Xeon).", "r²SCAN+rVV10 single point (16 atoms, 100 k-points, spin-polarised): 40 s on 16 vCPUs (Intel Xeon).", "Together these used 21 vCPU-minutes."]}}